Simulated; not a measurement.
{"formula": "YbPdF6", "space_group": "R-3", "property": "relaxed structure and formation energy", "method": {"name": "r²SCAN", "program": "our DFT code", "known_error": "On oxides and halides in our tests, it missed measured formation enthalpies by 0.07 eV per atom and volumes by 1% on average. Its competing phases and elements may have used any of our builds. Put on one zero, their energies agreed within 0.13 meV per atom in nine of ten, but about one magnetic run in fifty ended in another state."}, "notes": ["A learned potential took the relaxation's first steps, and DFT finished it. No distortion of lower symmetry was looked for, except any that an order of spins or orbitals brings, so the crystal may be unstable against one.", "The values with spin–orbit coupling rest on a further run, with no atom moved and the spins started along c. All the others leave it out. In our tests on six compounds, our DFT code and VASP differed by 0.01 eV per atom on average in the coupling's effect on the formation energy.", "The hull is built from a list of measured and predicted phases of these elements, in the same method. Most of those were relaxed by a learned potential and then loosely by DFT, which in a few left the potential's cell as it was.", "In our tests the cohesive energies of 22 transition metals missed by 0.4 eV per atom on average, and a compound carries its elements' errors in proportion.", "The formation energy is relative to fcc Yb, fcc Pd (ferromagnetic in r²SCAN, unlike the real metal; the moments lower that metal by about 10 meV per Pd atom) and F₂ molecules.", "Our list of phases has no other structure of this formula, so none was compared.", "r²SCAN binds trivalent Yb too weakly, by about 0.6 eV for each Yb atom beyond its usual error, and divalent YbCl₂ by 0.4, in our tests against measurement. It also puts Yb's filled 4f levels too high, which narrows the gap of a compound of divalent Yb or closes it.", "Beside the open 4f shell of trivalent Ce, Eu or Yb, the gap in r²SCAN usually opens at the 4f levels, and was 4 to 8 times too narrow in our tests on five oxides.", "r²SCAN can choose the wrong magnetic order, or give one to a crystal that really has none."], "caution": "Some of these results are doubtful; see the notes after them.", "structure": {"cell": {"a": 5.271, "c": 14.728}, "sites": [["Yb", "3a", 0, 0, 0], ["Pd", "3b", 0, 0, 0.5], ["F", "18f", 0.022, 0.3186, 0.5811]], "relaxed_in": "r²SCAN", "before_relaxation": {"source": "a calculated one from the Alexandria database", "space_group": "R-3", "cell": {"a": 5.275, "c": 14.63}, "sites": [["Yb", "3a", 0, 0, 0], ["Pd", "3b", 0, 0, 0.5], ["F", "18f", 0.0103, 0.3037, 0.5781]]}}, "values": {"formation_energy_eV_per_atom": -2.719, "energy_above_hull_meV_per_atom": 84, "cohesive_energy_eV_per_atom": 4.14, "band_gap_eV": 0.48, "gap_is_direct": false, "least_direct_gap_eV": 0.58, "density_g_per_cm3": 5.53, "volume_Å3_per_atom": 14.76, "magnetic_order": "ferrimagnetic", "kind_of_order_is_decided_in_this_method": true, "net_moment_μB_per_formula_unit": 0.0, "formation_energy_with_spin_orbit_eV_per_atom": -2.736, "band_gap_with_spin_orbit_eV": 0.44, "dimensions_of_bonding": 3, "is_polar": false, "nearest_neighbours_Å": {"Pd–F": 2.02, "Yb–F": 2.15}, "neighbours": {"Yb": "6 F at 2.15 Å [YbF₆ octahedron]", "Pd": "6 F at 2.02 Å [PdF₆ octahedron]", "F": "1 Pd at 2.02 Å and 1 Yb at 2.15 Å"}, "shortest_distances_of_other_pairs_Å": {"Yb–Pd": 3.91}, "lowest_mixture_of_other_formulas": [{"formula": "PdF3", "space_group": "R-3", "share_of_atoms": 0.5, "formation_energy_eV_per_atom": -1.483, "structure_is_from": "our own calculations"}, {"formula": "YbF3", "space_group": "Pnma", "share_of_atoms": 0.5, "formation_energy_eV_per_atom": -4.123, "structure_is_from": "the Materials Project"}], "energy_above_that_mixture_meV_per_atom": 84}, "notes_on_the_results": {"notes": ["Through its 6 F, Yb shares corners with 6 Pd. Through its 6 F, Pd shares corners with 6 Yb.", "The relaxed crystal is itself among the listed phases, one built by analogy with a form of CaPdF₆.", "A distortion to a lower symmetry strains the crystal by up to 2.3% and shifts atoms by up to 0.07 Å, which is averaged out in the structure that is given. Before that averaging, Pd has 6 F (4 at 1.96 and 2 at 2.13 Å); Yb has 6 F (2 at 2.10 and 4 at 2.18 Å).", "The band gap is indirect, from the zone-boundary point k = (0.5, 0, 0.5) to a point near k = (0.12, 0.37, 1.34). Both edges of the gap belong to the spin of the negative moments. The least direct gap within one spin lies at the zone-boundary point k = (0.5, 0, 0.5). Here k is in the reciprocal axes of the conventional cell."]}, "run_times": {"relaxation_and_ground_state": ["The learned potential PET-MAD, first guess at the structure, which DFT may not use (8 atoms): 11 s on 4 vCPUs (Intel Xeon).", "Our DFT code, r²SCAN single point (8 atoms, 98 k-points, spin-polarised): 44 s on 4 vCPUs (Intel Xeon).", "Our DFT code, r²SCAN relaxation, 4 runs (spin-polarised): from 21 s (8 atoms, 432 k-points, 9 steps) to 88 s (16 atoms, 168 k-points, 12 steps) on 16 vCPUs, summing to 3.5 min.", "Our DFT code, r²SCAN single point, 16 runs (light settings): from 8 s (8 atoms, 162 k-points) to 38 s (8 atoms, 144 k-points, spin-polarised) on 4 vCPUs (Intel Xeon), summing to 5.6 min.", "Our DFT code, r²SCAN single point, 17 runs (spin-polarised): from 7 s (16 atoms, 64 k-points, light settings) to 50 s (32 atoms, 64 k-points, light settings) on 16 vCPUs, summing to 6.0 min.", "Our DFT code, r²SCAN single point with band energies, 3 runs (8 atoms, 7×7×7 k-mesh, spin-polarised): from 18 s (bands at 38 k-points) to 27 s (bands at 488 k-points) on 16 vCPUs (Intel Xeon), summing to 67 s.", "Our DFT code, r²SCAN single point with band energies (8 atoms, 5×5×5 k-mesh, bands at 16 k-points, spin-polarised): 37 s on 4 vCPUs (Intel Xeon).", "Our DFT code, r²SCAN+SOC single point with band energies (8 atoms, 5×5×5 k-mesh, bands at 16 k-points): 22 s on 16 vCPUs (Intel Xeon).", "Together these used 3.4 vCPU-hours."]}}